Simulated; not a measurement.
{"formula": "W3As4", "space_group": "C2/m", "property": "magnetic ground state among collinear orders", "method": {"name": "r²SCAN", "program": "dft", "known_error": "On metals with no moment on V to Ni or in an f shell in our tests, it told rightly whether a magnet has a net moment or is an antiferromagnet in 4 of 7, gave moments to 7 of 18 that have no magnetic order, and made weak magnets' moments several times too large. Its competing phases and elements may have used any of our builds. Put on one zero, their energies agreed within 0.13 meV per atom in nine of ten, but about one magnetic run in fifty ended in another state."}, "notes": ["The moments are spins alone, and a site's is that within a sphere whose radius is about 0.4 of its atom's shortest bond.", "A label such as W1 counts that element's sites, in the structure's order.", "The values with spin–orbit coupling rest on a further run, with no atom moved and the spins started along c. All the others leave it out.", "The magnetic orders were compared without spin–orbit coupling, which is strong on W, and can change which is lowest."], "caution": "Some of these results are doubtful; see the notes after them.", "structure": {"cell": {"a": 13.143, "b": 3.226, "c": 6.385, "beta": 115.11}, "sites": [["W", "2a", 0, 0, 0], ["W", "4i", 0.2568, 0, 0.3253], ["As", "4i", 0.0909, 0, 0.4422], ["As", "4i", 0.356, 0, 0.036]], "relaxed_in": "r²SCAN", "starting_structure": "a calculated one from the Open Quantum Materials Database"}, "values": {"magnetic_order": "antiferromagnetic", "kind_of_order_is_decided_in_this_method": true, "net_moment_μB_per_formula_unit": 0.0, "site_moments_μB": {"W1": [0.49, -0.49]}, "with_spin_orbit": {"sizes_of_spin_moments_μB": {"W": {"from": 0.0, "to": 0.44}}}, "without_it_on_the_same_k_points": {"sizes_of_spin_moments_μB": {"W": {"from": 0.0, "to": 0.48}}}, "list_of_orders": [{"order": "the ground state's order (spins opposed in all of the W1–W1 pairs at 3.18 Å, none at 6.36 Å and half at 6.40 Å)", "energy_meV_per_magnetic_atom": -15.3}, {"order": "spins opposed in all of the W1–W1 pairs at 3.18 Å, none at 6.36 Å and all at 6.40 Å", "energy_meV_per_magnetic_atom": -13.8}, {"order": "spins opposed in all of the W1–W1 pairs at 3.18 Å, none at 6.36 Å and none at 6.40 Å", "energy_meV_per_magnetic_atom": -9.5}, {"order": "no moments", "energy_meV_per_magnetic_atom": 0}]}, "ground_state": {"method": "r²SCAN", "program": "dft", "energy_above_hull_meV_per_atom": 78}, "notes_on_the_results": {"notes": ["By their coarse meshes of k-points, the list's energies can be several meV off.", "Spins are opposed in all of the W1–W1 pairs at 3.23 Å. Only some starts reach its moments, and DFT often gives such a metal moments that the real one lacks, so this one's may not be real.", "This is the lowest state found from ten collinear starts. The list's distances and energies, per magnetic atom, are from rougher runs with fewer k-points, on the structure relaxed from parallel spins. With the two compared states relaxed and with the full k-points, this state lies 23 meV per magnetic atom below the state without moments. The atoms that count as magnetic here are 1/3 of the W."]}}